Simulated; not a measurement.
{"defect": "a dangling bond on C, backed by three Si (a C adatom over a second-layer C)", "passivant": "Cl", "place": "0.4 Å into the amorphous SiO₂ from interface 1, the Si face, (0001), of 4H-SiC under SiO₂", "stack": "SiO₂ on the polar faces of 4H-SiC", "series": ["one dangling bond's passivants (at H182, a dangling bond on C, backed by three Si (a C adatom over a second-layer C)) in a stack of SiO₂ on the polar faces of 4H-SiC, by the passivant", "Cl on the dangling bonds in a stack of SiO₂ on the polar faces of 4H-SiC"], "model": "The clean cell has 282 atoms and is 11.1 × 11.1 Å in the plane. It repeats 15 Å of 4H-SiC and 11 Å of amorphous SiO₂, with no vacuum. In the plane the 4H-SiC has r²SCAN's lattice constant (a = 3.078 Å). The film is one small, fully bonded network of about 2.2 g/cm³, which stands in for the glass. Interface 1 has 11 Si–O bonds to the film, with one C adatom on three Si. Interface 2 has eight C–Si and three C–O bonds to the film. The cell is one of 48 networks that were annealed by switching bonds under a model of springs, with eight H atoms on chosen sorts of site. The learned potential PET-MAD relaxed the lowest, and r²SCAN chose among eight for a low energy, a clean gap, a small field in the channel and a usual density. The cell was aged until 47 anneals and pushes with PET-MAD proposed nothing that r²SCAN put 0.01 eV lower. r²SCAN then relaxed its atoms and its period. A real interface has many local structures, and this is only one.", "method": "Plane-wave PAW DFT in our DFT code, with waves that fade out about a cutoff of 510 eV and end at 561, the one k-point (¼, ¼, ¼) and 0.01 eV of Gaussian smearing. The meta-GGA r²SCAN and the screened hybrid HSE06 each relaxed all the atoms, at a fixed lattice. The learned potential PET-MAD, which knows no charge, relaxed 11 starts of the bare defect and 40 with the passivant, and proposed their forms. Rough neutral single points, and then the relaxed states' orbitals, suggested which charges could be stable with the Fermi level between about -1.6 and 4.7 eV on HSE06's scale below. No charge past ±4 was tried, nor past ±2 in a cell that differs from the clean one only by an O atom or an added H. r²SCAN relaxed the likeliest forms, and any that were built by rule, with the charge +1, 0 or −1 when bare and +2, +1 or 0 with the passivant. In each charge that the passivated one held, it also relaxed any new form among the lowest two that another learned potential found from those forms and 32 or more distortions. For the passivated defect that search had two rounds, whose starts and forms are counted together, repeats included. The second had more and other distortions, and handed up to twice as many forms to r²SCAN. HSE06 relaxed the lowest of them, and further starts. Each charge's lowest state was then solved again with a free spin and a search for lower electronic states. A charge counts only if it stays at the defect, and its periodic images are removed by this study's own solution of Komsa and Pasquarello's model for layered dielectrics. The single points are only of the charges that HSE06 holds. So small a cell can't show a shallow level. A layer's band edges are calculated apart, in the same functional on a k-mesh, and lined up by the potential at its inner atoms. They are the bulk material's, and lack a thin layer's confinement, though a monolayer's are those of the lone sheet. A crystal's have r²SCAN's shift from spin–orbit coupling, which nothing else has, and a glass's lie in the tails of its bands. No energy has vibrations or temperature.", "known_errors": "Against 10 measured activation energies of H₂'s reaction with dangling bonds and of the H's loss, with zero-point terms, HSE06 was 0.35 eV off on average (16% of their size). That missed our marks, but beat predicting no change between like cases. The others' mean misses were: HISS 0.36 eV (17%), r²SCAN 0.39 eV (18%). At the Si and Ge of a channel, its barriers counted from H₂ in the gas were on average 0.33 eV too low (21%), and its energies to free an H atom 0.48 eV too high (18%). Some of the measured barriers count from H₂ dissolved in the oxide, which could move that first error by 0.1 eV (6%) either way. Those are all in Si, SiGe, SiC or SiO₂, and no other material's, passivant's or step's energy was checked. r²SCAN's anharmonic X–H stretches were on average 2.6% from 12 measured ones, some of them on free surfaces. That failed our check, as it did no better between like cases than predicting no change. Against 10 measured levels of dangling bonds at Si and SiC under SiO₂, HSE06 was 0.58 eV off on average (28% of the gap). That failed our check, as it did no better between like cases than predicting no change. On Si its +1/0 levels were on average 0.31 eV too low (28%), and its 0/−1 levels 0.13 eV too high (12%). On SiC those of a C adatom over a second-layer C, which may not be the measured centre, were 2.01 eV too high (62%). On the hollow site, which was tried afterwards, its +1/0 level was 0.43 eV too low (13%), and its 0/−1 level 0.92 eV too high (28%). Against 46 measured levels of main-group defects in bulk crystals, placed in the middle of such stacks' channels, HSE06 gave a value for 43, and was 0.13 eV off on average (7% of the gap). That missed our marks, but beat predicting no change between like cases. Against 24 measured levels of transition metals placed likewise, HSE06 was 0.18 eV off on average (13% of the gap). That passed our check. Against 9 measured levels in insulators, which are less surely assigned, HSE06 gave a value for 7, and was 0.54 eV off on average (8% of the insulator's calculated gap), mostly too low. That missed our marks, but beat predicting no change between like cases. Against 36 measured valence offsets at insulators, HSE06 was 0.73 eV off on average (36% of their size), mostly too low. That missed our marks, but beat predicting no change between like cases. HSE06's isotropic hyperfine couplings were a median of 22% from 9 measured ones. That missed our marks, but beat predicting no change between like cases. This stack's HSE06 barrier for holes from 4H-SiC into amorphous SiO₂, at its (0001) face, is 0.64 eV (23%) under the median of 4 laboratories' measurements, which span 1.1 eV. This stack's HSE06 barrier for electrons from the valence edge of 4H-SiC into amorphous SiO₂, at its (0001) face, is 0.72 eV (12%) under one laboratory's measurement. A 4×4 k-mesh moved r²SCAN's formation energies of seven defects by up to 0.03 eV (about 1%) in a stack on Si that is 12 Å wide, and a Si vacancy's by 0.18 eV (about 5%) in one of 11 Å. The search for forms had one round unless the method says two, and it can miss a lower one, above all in a glass. After one round, a harder search put some charge over 0.1 eV lower in r²SCAN in 18 of 70 random defects, by 0.55 eV on average (19% of those formation energies) and up to 1.3. After two, a third round did so in 8 of 50 others, by 0.47 eV on average (23% of those formation energies) and up to 1.0. A state with fewer than two unpaired electrons had our DFT code's light search for lower electronic states, and its standard one lowered none of 180 such states. In 139 defects, VASP's r²SCAN levels on the same structures differed by 0.02 eV on average (0.8% of the first layer's HSE06 gap). In 73 cases drawn at random, a wider search from another seed found a passivated form over 0.1 eV lower in r²SCAN for 21, by up to 3.44 eV (74% of its binding energy). In 69 cases, VASP's r²SCAN binding energy on the same structures differed by 0.03 eV on average (0.5%).", "notes": ["The stack was built round an H atom at this site, so a larger passivant may have less room than one that was there as the insulator grew.", "In each charge the search preferred forms in which the passivant stays as a cap on that atom. One with other bonds can be lower.", "In HSE06 the passivant isn't only a cap, as it also bonds to other atoms: in charge +2, Si178. Such a charge's energies aren't those of one bond.", "Where a charge has rebonded, that goes into its binding and reaction energies too.", "Bare: The defect may have further levels in its own layer's wider gap, since a charge whose orbital lies in the bands of 4H-SiC can't be kept on it here.", "Bare: At a level outside the gap of 4H-SiC, one of the two charges would in time give its carrier to those bands. It stays at the defect here, since this thin cell's gap is wider or its own atoms hold it.", "With the passivant: In HSE06's charge +2 every held start rebonded, so that the defect left the site at which it was made, or spread into the glass. A level to a charge that stayed includes that rearrangement, which needn't be undone when the carrier returns.", "With the passivant: In r²SCAN charge +1 lies 1.42 eV lower, by its relaxation alone, once the defect has moved to a site nearby, which isn't counted here.", "With the passivant: The defect may have further levels in its own layer's wider gap, since a charge whose orbital lies in the bands of 4H-SiC can't be kept on it here."], "conventions": "Edges, levels and orbitals count from each functional's own valence edge of 4H-SiC, where that layer comes nearest to the bare defect. A built-in field makes that edge vary with depth, which moves any energy that changes the charge. A binding energy is what it takes to remove the passivant, and a reaction energy is negative where passivation gives energy off. An energy at an edge or at mid-gap has the Fermi level there in 4H-SiC, and each defect in its lowest held charge. Atoms keep their numbers in the clean stack, added ones follow those, and z runs across the layers. Each near atom is at its periodic image nearest the defect, so a bond may cross the cell's edge. An IAO charge is an atom's charge in our DFT code's intrinsic atomic orbitals.", "band_edges_eV": {"HSE06": {"4H-SiC": {"valence": 0.0, "conduction": 3.13}, "amorphous SiO₂": {"valence": -2.2, "conduction": 5.27}}, "HISS": {"4H-SiC": {"valence": 0.0, "conduction": 3.67}, "amorphous SiO₂": {"valence": -2.58, "conduction": 5.97}}, "TASK": {"4H-SiC": {"valence": 0.0, "conduction": 2.96}, "amorphous SiO₂": {"valence": -2.04, "conduction": 6.45}}, "r²SCAN": {"4H-SiC": {"valence": 0.0, "conduction": 2.6}, "amorphous SiO₂": {"valence": -1.78, "conduction": 4.58}}, "G₀W₀ from HSE06, in the bulk crystal, on HSE06's scale, with no like correction to the defect's levels": {"known_error": "G₀W₀'s edges aren't shown to be better than the hybrids'. It has no vertex terms or vibrations, its gap of Si is 1.41 eV, or 26% over the 1.12 measured at room temperature, and a start from r²SCAN made seven crystals' gaps 6 to 15% narrower.", "4H-SiC": {"valence": -0.68, "conduction": 3.01}}}, "binding_energy_eV": {"against a free Cl atom": {"with both in charge +1": {"HSE06": 0.49, "HISS": 0.35, "r²SCAN": 0.72}, "with both in charge 0": {"HSE06": 2.85, "HISS": 2.85, "r²SCAN": 2.87}, "at the valence edge": {"HSE06": 2.28, "HISS": 2.53, "r²SCAN": 2.02}, "at mid-gap": {"HSE06": 1.94, "HISS": 1.85, "r²SCAN": 2.17}, "at the conduction edge": {"HSE06": 2.85, "HISS": 2.85, "r²SCAN": 2.87}}}, "reaction_energy_at_mid-gap_eV": {"exchanging atoms with Cl₂ molecules": {"HSE06": -0.63, "HISS": -0.64, "r²SCAN": -0.87}, "from HCl, giving off 1/2 H₂": {"HSE06": 0.35, "HISS": 0.38, "r²SCAN": 0.09}}, "effect on the gap of 4H-SiC": {"bare, it has a deep level in the gap; with the passivant, it has a deep level in the gap, with a charge that has rebonded": ["HSE06", "HISS", "TASK", "r²SCAN"]}, "lowest_held_charges_as_the_Fermi_level_rises_through_that_gap": {"bare": {"HSE06": ["+1", "0"], "HISS": ["+1", "0"], "TASK": ["+1", "0", "−1"], "r²SCAN": ["+1", "0"]}, "passivated": {"HSE06": ["+2", "0"], "HISS": ["+2", "0"], "TASK": ["+2", "0"], "r²SCAN": ["+2", "0"]}}, "charge_transition_levels_eV": {"bare": {"+1/0": {"HSE06": 2.48, "HISS": 2.84, "TASK": 2.08, "r²SCAN": 2.0}, "0/−1": {"HSE06": 3.26, "HISS": 3.79, "TASK": 2.9, "r²SCAN": 2.85}}, "passivated": {"+2/+1, which are never the lowest together in HSE06": {"HSE06": 1.79, "HISS": 2.19, "TASK": 1.42, "r²SCAN": 1.3}, "+2/0": {"HSE06": 0.96, "HISS": 1.26, "TASK": 0.63, "r²SCAN": 0.58}, "+1/0, which are never the lowest together in HSE06": {"HSE06": 0.12, "HISS": 0.34, "TASK": -0.15, "r²SCAN": -0.15}}}, "agreement_of_the_functionals": {"spread_of_the_binding_energy_at_mid-gap": "0.32 eV, or 16% of HSE06's binding energy", "all_give_the_reaction_with_the_elements_one_sign": true}, "bare_at_mid-gap_in_HSE06": [{"charge": "+1", "net_spin_moment_mu_B": 0, "atoms": [{"atom": "C181", "bonds_angstrom": {"C160": 1.674, "Si178": 1.901, "Si176": 1.901, "Si175": 1.908}, "bond_angles_degrees": [62.8, 62.9, 63.1, 100.5, 101.0, 101.2], "iao_charge": -0.64, "iao_charge_in_the_clean_stack": -0.78}], "new_bonds_angstrom": {"C160–C181": 1.67}, "largest_move_of_a_host_atom_angstrom": {"within 5 Å": 0.48, "beyond": 0.04}, "included_correction_for_periodic_images_eV": 0.09}], "passivated_in_HSE06": [{"charge": "+2", "net_spin_moment_mu_B": 0, "atoms": [{"atom": "Cl283", "bonds_angstrom": {"C181": 1.828, "Si178": 2.253}, "bond_angles_degrees": [76.6], "iao_charge": 0.22}, {"atom": "C181", "bonds_angstrom": {"C160": 1.657, "Cl283": 1.828, "Si176": 1.878, "Si175": 1.88}, "bond_angles_degrees": [65.6, 65.6, 105.7, 109.5, 119.6, 120.4], "iao_charge": -0.45, "iao_charge_in_the_clean_stack": -0.78}, {"atom": "Si178", "bonds_angstrom": {"C153": 1.803, "C152": 1.804, "C160": 1.854, "Cl283": 2.253}, "bond_angles_degrees": [84.6, 110.4, 111.3, 112.4, 112.8, 119.8], "iao_charge": 1.16, "iao_charge_in_the_clean_stack": 1.0}], "new_bonds_angstrom": {"C160–C181": 1.66, "Si178–Cl283": 2.25, "C181–Cl283": 1.83}, "broken_bonds_angstrom": {"Si178–C181": 2.55}, "largest_move_of_a_host_atom_angstrom": {"within 5 Å": 0.6, "beyond": 0.05}, "localised_orbitals": [{"eV": 2.18, "spin": "both", "filling": 0.0, "share_on_the_near_atoms": 0.79, "largest_shares": {"C181": 0.23, "Cl283": 0.2, "Si178": 0.08, "Si176": 0.06}}], "included_correction_for_periodic_images_eV": 0.35}, {"charge": "+1", "net_spin_moment_mu_B": 1, "atoms": [{"atom": "Cl283", "bonds_angstrom": {"C181": 1.719}, "iao_charge": 0.17}, {"atom": "C181", "bonds_angstrom": {"Cl283": 1.719, "Si176": 1.989, "Si175": 1.999, "Si178": 2.213}, "bond_angles_degrees": [83.7, 84.0, 88.6, 95.1, 134.7, 136.5], "iao_charge": -0.57, "iao_charge_in_the_clean_stack": -0.78}], "new_bonds_angstrom": {"C181–Cl283": 1.72}, "largest_move_of_a_host_atom_angstrom": {"within 5 Å": 0.35, "beyond": 0.18}, "hirshfeld_spins": {"C181": 0.28, "Cl283": 0.24, "C160": 0.15, "Si178": 0.11}, "hyperfine_couplings_MHz": [{"atom": "C181", "isotope": "C-13", "isotropic": 129.4, "principal_values": [94.2, 98.5, 195.5]}, {"atom": "Cl283", "isotope": "Cl-35", "isotropic": 19.4, "principal_values": [-33.1, -27.4, 118.5]}, {"atom": "C160", "isotope": "C-13", "isotropic": 39.0, "principal_values": [17.6, 17.9, 81.6]}, {"atom": "Si145", "isotope": "Si-29", "isotropic": -30.8, "principal_values": [-53.3, -20.0, -19.1]}], "localised_orbitals": [{"eV": -0.58, "spin": "up", "filling": 1.0, "share_on_the_near_atoms": 0.63, "largest_shares": {"C181": 0.19, "Cl283": 0.16, "C160": 0.15, "Si178": 0.06}}, {"eV": 1.08, "spin": "down", "filling": 0.0, "share_on_the_near_atoms": 0.81, "largest_shares": {"C181": 0.23, "Cl283": 0.21, "C160": 0.15, "Si178": 0.14}}], "included_correction_for_periodic_images_eV": 0.07}, {"charge": "0", "net_spin_moment_mu_B": 0, "atoms": [{"atom": "Cl283", "bonds_angstrom": {"C181": 1.712}, "iao_charge": 0.02}, {"atom": "C181", "bonds_angstrom": {"Cl283": 1.712, "Si178": 1.93, "Si176": 2.022, "Si175": 2.036}, "bond_angles_degrees": [83.1, 84.8, 85.0, 119.6, 133.1, 134.2], "iao_charge": -0.66, "iao_charge_in_the_clean_stack": -0.78}], "new_bonds_angstrom": {"C181–Cl283": 1.71}, "largest_move_of_a_host_atom_angstrom": {"within 5 Å": 0.63, "beyond": 0.22}, "localised_orbitals": [{"eV": -0.5, "spin": "both", "filling": 1.0, "share_on_the_near_atoms": 0.68, "largest_shares": {"Cl283": 0.23, "C181": 0.16, "C160": 0.09, "Si176": 0.08}}, {"eV": -0.36, "spin": "both", "filling": 1.0, "share_on_the_near_atoms": 0.7, "largest_shares": {"Cl283": 0.23, "C181": 0.14, "C160": 0.12, "Si178": 0.08}}], "included_correction_for_periodic_images_eV": 0.0, "near_atoms_angstrom": {"C181": [-0.17, -0.09, -0.83], "Cl283": [0.17, 0.09, 0.83], "Si178": [1.21, 0.26, -2.13], "Si176": [-1.37, 0.92, -2.11], "Si175": [-0.64, -1.67, -2.03], "C160": [-0.29, -0.21, -3.08], "H191": [1.28, -2.53, 1.31], "O244": [-0.56, -0.88, 3.21], "O224": [-2.84, 0.76, 1.88], "O278": [-1.64, -2.72, 1.58], "O230": [-3.46, -0.89, -0.26], "O247": [-0.21, 1.89, 3.11], "Si200": [-0.5, -2.41, 2.69], "O190": [0.94, -2.84, 2.15], "C153": [1.81, 2.0, -2.61], "C152": [2.66, -0.92, -2.5], "C163": [-1.11, 2.74, -2.6], "C159": [0.57, -3.1, -2.44], "Si203": [-0.55, 0.55, 3.96]}}], "run_times": ["r²SCAN relaxation in our DFT code, 8 runs (281 to 282 atoms): 48 to 208 s each on 16 vCPUs (AMD EPYC).", "search of the defect's forms with the learned potential PET-MAD, 3 runs (281 to 282 atoms): 257 to 1,468 s each on 16 vCPUs (AMD EPYC, Intel Xeon).", "r²SCAN single point with a search for lower states in our DFT code, 4 runs (281 to 282 atoms): 86 to 115 s each on 16 vCPUs (AMD EPYC).", "r²SCAN rough single points on the proposed forms in our DFT code, 3 runs (281 to 282 atoms): 40 to 62 s each on 16 vCPUs (AMD EPYC, Intel Xeon 6975P-C).", "HSE06 relaxation in our DFT code, 4 runs (281 to 282 atoms): 171 to 343 s each on 16 vCPUs (AMD EPYC).", "HSE06 single point with a search for lower states in our DFT code, 4 runs (281 to 282 atoms): 28 to 35 s each on one H200.", "HISS single point with a search for lower states in our DFT code, 3 runs (281 to 282 atoms): 53 to 64 s each on one H200.", "HISS single point with a search for lower states in our DFT code, 4 runs (281 to 282 atoms): 47 to 55 s each on one H100.", "TASK single point with a search for lower states in our DFT code, 4 runs (281 to 282 atoms): 84 to 130 s each on 16 vCPUs (AMD EPYC).", "r²SCAN relaxation in our DFT code, 7 runs (282 atoms): 10 to 26 s each on one H100.", "relaxations with a learned potential, and not DFT, 6 runs (282 atoms): 6 to 15 s each on one shared H100.", "r²SCAN single point with a search for lower states in our DFT code, 3 runs (282 atoms): 11 to 14 s each on one H100.", "HSE06 relaxation in our DFT code, 3 runs (282 atoms): 14 to 28 s each on one H100.", "HSE06 single point with a search for lower states in our DFT code, 3 runs (282 atoms): 32 to 37 s each on one H100.", "TASK single point with a search for lower states in our DFT code, 3 runs (282 atoms): 11 to 14 s each on one H100."]}